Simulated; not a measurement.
{"formula": "BaMgS2", "space_group": "Pnma", "property": "electric field gradients and quadrupole couplings", "method": {"name": "r²SCAN+rVV10", "program": "dft", "known_error": "In our tests on 74 crystals, 83 quadrupole couplings of various elements lay typically 10% from the measured ones, and within 25% four times in five, though small ones can be far off."}, "notes": ["The gradients are for atoms at rest. Vzz is the tensor's principal value of largest size. A coupling is the size of eQVzz/h, for the isotope's tabulated quadrupole moment Q (Stone, IAEA, INDC(NDS)-0833, 2021). A site's number counts its element's sites in the structure's order.", "The remaining notes are on the crystal's structure and ground state.", "The gap in r²SCAN+rVV10 is typically 20 to 30% too narrow, by our tests."], "values": {"sites": {"Ba": {"Vzz_1e21_V_per_m2": 2.44, "asymmetry": 0.02, "isotope": "137Ba", "quadrupole_coupling_size_MHz": 13.9, "highest_NQR_line_MHz": 6.95}, "Mg": {"Vzz_1e21_V_per_m2": 0.94, "asymmetry": 0.06, "Vzz_axis": "at 69° to its shortest bond (to S)", "isotope": "25Mg", "quadrupole_coupling_size_MHz": 4.54, "highest_NQR_line_MHz": 1.36}, "S1": {"Vzz_1e21_V_per_m2": 3.17, "asymmetry": 0.03, "isotope": "33S", "quadrupole_coupling_size_MHz": 5.32, "highest_NQR_line_MHz": 2.66}, "S2": {"Vzz_1e21_V_per_m2": 2.87, "asymmetry": 0.64, "isotope": "33S", "quadrupole_coupling_size_MHz": 4.81, "highest_NQR_line_MHz": 2.56}}}, "structure": {"cell": {"a": 7.192, "b": 4.126, "c": 14.019}, "sites": [["Ba", "4c", 0.1885, 0.25, 0.1308], ["Mg", "4c", 0.2917, 0.25, 0.8666], ["S", "4c", 0.0515, 0.25, 0.7421], ["S", "4c", 0.2543, 0.25, 0.4584]], "relaxed_in": "r²SCAN+rVV10", "starting_structure": "a calculated one from the Open Quantum Materials Database"}, "ground_state": {"method": "r²SCAN+rVV10", "program": "dft", "energy_above_hull_meV_per_atom": 19, "magnetic_order": "none"}, "notes_on_the_results": {"notes": ["Among the atoms of Mg, Vzz lies along 2 different directions."]}, "run_times": {"this_property": ["r²SCAN+rVV10 single point with electric field gradients (16 atoms, 96 k-points): 9 s on 16 vCPUs (AMD EPYC)."]}}